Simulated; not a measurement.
{"formula": "AgGaS2", "space_group": "Pmn2_1", "property": "effective masses", "method": {"name": "r²SCAN without spin–orbit coupling or phonons, as the bare bands' conductivity masses, averaged over each edge's carriers at 300 K", "program": "The DFT code and BoltzTraP2 26.3.1"}, "notes": ["A carrier's mass is the harmonic mean over directions.", "The distance to the next band is the least at one k-point, among the states within 0.1 eV of the edge.", "Coordinates of k are in the reciprocal axes of the conventional cell.", "The remaining notes are on the crystal's structure and ground state.", "r²SCAN puts Cu's and Ag's filled d levels too high, so such a compound's gap is typically 0.6 to 1.1 eV too narrow, and can close."], "caution": "Some of these results are doubtful; see the notes after them.", "structure": {"cell": {"a": 3.853, "b": 8.062, "c": 5.617}, "sites": [["Ag", "2a", 0, 0.1358, 0], ["Ga", "2a", 0, 0.6283, 0.0201], ["S", "2a", 0, 0.3952, 0.2711], ["S", "2a", 0, 0.8617, 0.2102]], "relaxed_in": "r²SCAN", "starting_structure": "a calculated one from the Alexandria database"}, "values": {"electron_mass_mₑ": 0.15, "electron_masses_by_direction_mₑ": {"along a": 0.11, "along c": 0.18, "along b": 0.2}, "electron_density_of_states_mass_mₑ": 0.14, "effective_density_of_conduction_states_at_300_K_per_cm3": 1.4e+18, "conduction_bottom_at": "Γ", "distance_to_the_next_conduction_band_eV": 0.97, "hole_mass_mₑ": 0.86, "hole_masses_by_direction_mₑ": {"along a": 0.38, "along c": 1.9, "along b": 2.8}, "hole_density_of_states_mass_mₑ": 1.2, "effective_density_of_valence_states_at_300_K_per_cm3": 3.4e+19, "valence_top_at": "zone-boundary point k = (0, 0.5, 0)", "distance_to_the_next_valence_band_eV": 0.74}, "ground_state": {"method": "r²SCAN", "program": "dft", "energy_above_hull_meV_per_atom": 109, "magnetic_order": "none"}, "notes_on_the_results": {"notes": ["The gap of these bands, 0.15 eV, is well under HSE06's with spin–orbit coupling, 0.73, so a light band's mass is probably too light.", "The remaining notes are on the crystal's structure and ground state.", "The crystal lies 109 meV per atom above another structure of this formula, one from the Materials Project in space group I-42d."], "on_the_method": {"known_error": "These bands' gap is far from HSE06's, which our tests don't cover, and a light band's mass can then be off by a factor of two or more."}}, "run_times": {"this_property": ["r²SCAN single point with band energies, 2 runs (8 atoms, 120 k-points): 19 s (bands at 112 k-points) and 20 s (bands at 69 k-points) on 4 vCPUs (AMD EPYC).", "r²SCAN single point with band energies, 4 runs (8 atoms, 120 k-points): from 11 s (bands at 255 k-points) to 15 s (bands at 320 k-points) on 16 vCPUs (AMD EPYC), summing to 50 s.", "BoltzTraP2, band interpolation and Boltzmann transport (8 atoms, 2 bands, 655 irreducible k-points): 24 s on 4 vCPUs (AMD EPYC).", "Together these used 18 vCPU-minutes."]}}